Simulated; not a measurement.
{"formula": "TlNpI6", "space_group": "C2/m", "property": "Mössbauer parameters", "of": {"nucleus": "237Np"}, "method": {"name": "r²SCAN+rVV10", "program": "dft", "known_error": "In our tests its isomer shifts missed 6 measured ones by 6 mm/s on average, of a range of 92."}, "notes": ["The parameters are for atoms at rest. They are calculated with harder PAW data than usual. Velocities are for the γ ray of 59.54 keV. The coupling is eQVzz, for the ground level's tabulated quadrupole moment Q of +3886 mb (Stone, IAEA, INDC(NDS)-0833, 2021).", "The isomer shift is against NpAl₂, from the density at the nucleus by a straight line that is fitted to the measured shifts of 6 sites. So few sites, of which only one is in a metal, make the known error itself unsure. The one of Np(VI) was missed by 16 mm/s when it was left out of the fit. We haven't compared this nucleus's calculated couplings with measured ones.", "Spin–orbit coupling is left out, which can move the gradients at and beside Tl, Np and I. In our tests it moved some heavy elements' by next to nothing, and Bi's in Bi₂Se₃ by over half.", "The gradients are those of the magnetic state, whose order, uneven filling of the orbitals or slight distortion can give a site a gradient or an asymmetry that the structure's symmetry forbids.", "The remaining notes are on the crystal's structure and ground state.", "A partly filled 5f shell has several states in r²SCAN, and a calculation can end in one that is up to 0.1 eV per atom above the lowest, with another gap and another ranking of the magnetic orders.", "The ground state's moments on neptunium are the spins alone, without the orbital moments that spin–orbit coupling brings. The real moments on neptunium, and their order, may be quite different, or they may vanish.", "r²SCAN+rVV10 can choose the wrong magnetic order, or give one to a crystal that really has none."], "values": {"sites": {"Np": {"isomer_shift_mm_per_s": -7, "quadrupole_coupling_mm_per_s": null}}}, "structure": {"cell": {"a": 7.986, "b": 12.225, "c": 7.593, "beta": 106.15}, "sites": [["Tl", "2a", 0, 0, 0], ["Np", "2d", 0, 0.5, 0.5], ["I", "4i", 0.2316, 0, 0.6949], ["I", "8j", 0.1906, 0.3302, 0.7508]], "relaxed_in": "r²SCAN+rVV10", "starting_structure": "a calculated one from the Alexandria database"}, "ground_state": {"method": "r²SCAN+rVV10", "program": "dft", "energy_above_hull_meV_per_atom": 109, "magnetic_order": "antiferromagnetic"}, "notes_on_the_results": {"notes": ["At Np the calculation gives a quadrupole coupling eQVzz of ±9.53 mm/s, from Vzz = ±4.87 and η = 0.97, with Vzz in 10²¹ V/m².", "No quadrupole coupling is given as a value, since the f shell may be partly filled, and this calculation can't be relied on for which of its orbitals are filled.", "No hyperfine field is given, since at Np it usually comes mostly from the 5f electrons' orbital moment, which needs spin–orbit coupling.", "The remaining notes are on the crystal's structure and ground state.", "r²SCAN puts the filled 5f levels of neptunium too high and the empty ones too low, so the real gap may be much wider than r²SCAN's, as it was by 1.5 to 2 eV in our tests of three dioxides. The ground state leaves out spin–orbit coupling, which may narrow or close its gap."]}, "run_times": {"this_property": ["r²SCAN+rVV10 single point with electric field gradients (16 atoms, 54 k-points, spin-polarised, 800 eV cutoff): 15 min on 16 vCPUs (Intel Xeon)."]}}